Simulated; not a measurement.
{"formula": "Sr2La2CoFeO8", "space_group": "Pm", "property": "relaxed structure and formation energy", "method": {"name": "r²SCAN+U (U = 2.3 eV on Co and 2.5 eV on Fe)", "program": "dft", "known_error": "On oxides and halides with a U in our tests, it missed measured formation enthalpies by 0.03 eV per atom and volumes by 1% on average. Its competing phases and elements may have used any of our builds. Put on one zero, their energies agreed within 0.13 meV per atom in nine of ten, but about one magnetic run in fifty ended in another state."}, "notes": ["A learned potential took the relaxation's first steps, and DFT finished it. No distortion of lower symmetry was looked for, except any that an order of spins or orbitals brings, so the crystal may be unstable against one.", "The hull is built from a list of measured and predicted phases of these elements, in the same method. Most of those were relaxed by a learned potential and then loosely by DFT, which in a few left the potential's cell as it was.", "The energies of the metals with a U, and of O₂, F₂ and Cl₂, each have a shift that is fitted to measured formation enthalpies.", "A label such as Sr1 counts that element's sites, in the structure's order.", "The formation energy is relative to fcc Sr (ferromagnetic in r²SCAN, unlike the real metal; the moments lower that metal by about 8 meV per Sr atom), double hcp La, Co's fitted energy, Fe's fitted energy and O₂'s fitted energy.", "Its gap is called direct or indirect in the zone of the magnetic cell, which is twice as large as the crystal's primitive cell and folds its bands.", "In our tests on oxides, the gap in r²SCAN with a U missed measured ones by 0.5 eV on average, and was about as often too wide as too narrow.", "r²SCAN+U can choose the wrong magnetic order, or give one to a crystal that really has none.", "With a U, an order of the d orbitals can distort a crystal far more than it really does."], "caution": "Some of these results are doubtful; see the notes after them.", "structure": {"cell": {"a": 5.401, "b": 5.386, "c": 6.97, "beta": 112.72}, "sites": [["Sr", "1a", 0, 0, 0], ["Sr", "1b", 0.209, 0.5, 0.4233], ["La", "1a", 0.6993, 0, 0.4293], ["La", "1b", 0.4928, 0.5, 0.9924], ["Co", "1a", 0.35, 0, 0.7044], ["Fe", "1b", 0.8587, 0.5, 0.72], ["O", "1a", 0.2093, 0, 0.3756], ["O", "1a", 0.5338, 0, 0.0697], ["O", "1b", 0.0218, 0.5, 0.0341], ["O", "1b", 0.6791, 0.5, 0.3655], ["O", "2c", 0.1052, 0.2474, 0.7089], ["O", "2c", 0.6023, 0.25, 0.7163]], "relaxed_in": "r²SCAN+U (U = 2.3 eV on Co and 2.5 eV on Fe)", "before_relaxation": {"source": "a calculated one from the Materials Project", "space_group": "Amm2", "cell": {"a": 5.472, "b": 5.502, "c": 12.796}, "sites": [["Sr", "2a", 0, 0, 0], ["Sr", "2b", 0.5, 0, 0.2121], ["La", "2a", 0, 0, 0.715], ["La", "2b", 0.5, 0, 0.4957], ["Co", "2a", 0, 0, 0.3522], ["Fe", "2b", 0.5, 0, 0.8597], ["O", "2a", 0, 0, 0.19], ["O", "2a", 0, 0, 0.5329], ["O", "2b", 0.5, 0, 0.0199], ["O", "2b", 0.5, 0, 0.6804], ["O", "8f", 0.2488, 0.2498, 0.3557]]}}, "values": {"formation_energy_eV_per_atom": -2.805, "energy_above_hull_meV_per_atom": 20, "band_gap_eV": 0.51, "gap_is_direct": true, "least_direct_gap_eV": 0.51, "density_g_per_cm3": 6.18, "volume_Å3_per_atom": 13.36, "magnetic_order": "antiferromagnetic", "kind_of_order_is_decided_in_this_method": true, "net_moment_μB_per_formula_unit": 0.0, "dimensions_of_bonding": 3, "is_polar": true, "nearest_neighbours_Å": {"Co–O": 1.89, "Fe–O": 1.92, "La–O": 2.31, "Sr–O": 2.42}, "neighbours": {"Sr1 and Sr2": "9 O at 2.42 to 2.74 Å", "La1 and La2": "9 O at 2.31 to 2.92 Å", "Co": "6 O (4 at 1.89, 1 at 2.12 and 1 at 2.35 Å) [CoO₆ octahedron, uneven bonds]", "Fe": "6 O (5 at 1.92 to 2.02 and 1 at 2.28 Å) [FeO₆ octahedron, uneven bonds]", "O1": "1 Co at 2.12 Å, 3 Sr (1 at 2.42 and 2 at 2.71 Å) and 2 La at 2.53 and 2.92 Å", "O2": "3 La (1 at 2.31 and 2 at 2.74 Å), 1 Co at 2.35 Å and 2 Sr at 2.73 and 2.74 Å", "O3": "1 Fe at 2.02 Å, 3 Sr (1 at 2.50 and 2 at 2.70 Å) and 2 La at 2.67 and 2.76 Å", "O4": "1 Fe at 2.28 Å, 3 La (1 at 2.40 and 2 at 2.72 Å) and 2 Sr at 2.72 and 2.73 Å", "O5 and O6": "1 Co at 1.89 Å, 1 Fe at 1.92 to 1.93 Å (Co–O–Fe 178 to 179°), 2 La at 2.60 to 2.66 Å and 2 Sr at 2.64 to 2.67 Å"}, "shortest_distances_of_other_pairs_Å": {"La–Co": 3.17, "La–Fe": 3.21, "Sr–Fe": 3.24, "Sr–Co": 3.24, "Sr–La": 3.66, "Co–Fe": 3.81, "Sr–Sr": 3.83, "La–La": 3.89}, "lowest_mixture_of_other_formulas": [{"formula": "SrLaCoO4", "space_group": "C2/m", "share_of_atoms": 0.5, "formation_energy_eV_per_atom": -2.724, "structure_is_from": "our own calculations"}, {"formula": "SrLaFeO4", "space_group": "P4/nmm", "share_of_atoms": 0.5, "formation_energy_eV_per_atom": -2.927, "structure_is_from": "our own calculations"}], "energy_above_that_mixture_meV_per_atom": 20}, "notes_on_the_results": {"notes": ["The crystal's relaxation began in space group Amm2 with 14 atoms in the primitive cell, and didn't keep that symmetry.", "Through its 9 O, Sr1 shares faces with 5 La, 2 Co and 2 Fe, edges with 2 Sr and 2 La, and corners with 8 Sr and 1 Co. Through its 9 O, Sr2 shares faces with 5 La, 2 Co and 2 Fe, edges with 2 Sr and 2 La, and corners with 8 Sr and 1 Fe. Through its 9 O, La1 shares faces with 5 Sr, 2 Co and 2 Fe, edges with 2 Sr and 2 La, and corners with 8 La and 1 Co. Through its 9 O, La2 shares faces with 5 Sr, 2 Co and 2 Fe, edges with 2 Sr and 2 La, and corners with 8 La and 1 Fe. Through its 6 O, Co shares faces with 4 Sr and 4 La, and corners with 1 Sr, 1 La and 4 Fe. Through its 6 O, Fe shares faces with 4 Sr and 4 La, and corners with 1 Sr, 1 La and 4 Co.", "Another structure of this formula, one from the Materials Project in space group Amm2, lies 19 meV per atom below the crystal. That structure has a formation energy of −2.824 eV per atom and 13.1 Å³ per atom, and is listed with 14 atoms in its primitive cell. On its own mesh of k-points, that structure's gap is 2.3 eV in r²SCAN+U (a full calculation may find another magnetic order, and a gap that differs by about 1 eV).", "Occupations of the d shells' natural orbitals, out of 1 for each spin, with U = 2.3 eV on Co and 2.5 eV on Fe: Co, majority 1.00 × 3, 0.99, 0.66 and minority 0.98 × 2, 0.24, 0.19, 0.10; Fe, majority 1.00 × 3, 0.98, 0.95 and minority 0.27, 0.26, 0.15, 0.12 × 2.", "The electrons with a U may settle in several states, and this is the lowest that a search found in this cell. The orbitals with a U have less symmetry than the starting structure, and the atoms were free to follow."]}, "run_times": {"relaxation_and_ground_state": ["r²SCAN+U single point, 8 runs: from 19 s (14 atoms, 120 k-points, light settings) to 41 s (28 atoms, 18 k-points, spin-polarised, light settings) on 4 vCPUs (AMD EPYC), summing to 3.9 min.", "r²SCAN+U single point, 24 runs (spin-polarised): from 15 s (14 atoms, 120 k-points, light settings) to 3.6 min (56 atoms, 60 k-points) on 16 vCPUs (AMD EPYC), summing to 16 min.", "r²SCAN+U search for the lowest filling of the orbitals, 3 runs (spin-polarised, light settings): from 48 s (28 atoms, 8 k-points) to 4.0 min (14 atoms, 3×3×3 k-mesh) on 4 vCPUs (AMD EPYC), summing to 6.6 min.", "r²SCAN+U relaxation, 10 runs (spin-polarised): from 25 s (14 atoms, 120 k-points, 2 steps) to 4.2 min (56 atoms, 30 k-points, 7 steps) on 16 vCPUs, summing to 14 min.", "r²SCAN+U single point with band energies, 2 runs (28 atoms, 120 k-points, spin-polarised): 69 s (bands at 21 k-points) and 2.6 min (bands at 125 k-points) on 16 vCPUs (AMD EPYC).", "Together these used 9.7 vCPU-hours."]}}